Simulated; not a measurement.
{"formula": "LiCdPaS4", "space_group": "Imma", "property": "band gap", "method": {"name": "HSE06, without phonons or spin–orbit coupling, but for the values that name the coupling", "program": "dft", "known_error": "In our three tests on gaps that end in an empty f level, HSE06 without spin–orbit coupling lay 0 to 1.1 eV above the measured optical gap."}, "notes": ["The change that spin–orbit coupling makes to the gap is from HSE06 made self-consistent with it.", "Coordinates of k are in the reciprocal axes of the conventional cell.", "The remaining notes are on the crystal's structure and ground state.", "Few compounds of Pa have been made, so a missing competing phase is likelier than usual."], "values": {"band_gap_eV": 2.42, "gap_type": "indirect", "valence_top_at": "zone-boundary point k = (0, 0, 1)", "conduction_bottom_at": "Γ", "least_direct_gap_eV": 2.47, "least_direct_gap_at": "zone-boundary point k = (0, 0, 1)", "band_gap_with_spin_orbit_eV": 2.27, "gap_type_with_spin_orbit": "indirect, but nearly direct", "least_direct_gap_with_spin_orbit_eV": 2.28}, "structure": {"cell": {"a": 7.678, "b": 8.134, "c": 10.714}, "sites": [["Li", "4e", 0, 0.25, 0.6498], ["Cd", "4c", 0.25, 0.25, 0.25], ["Pa", "4a", 0, 0, 0], ["S", "8h", 0, 0.0217, 0.243], ["S", "8i", 0.2278, 0.25, 0.9866]], "relaxed_in": "r²SCAN", "starting_structure": "a calculated one from the Alexandria database"}, "ground_state": {"method": "r²SCAN", "program": "dft", "energy_above_hull_meV_per_atom": 31, "band_gap_eV": 1.56, "band_gap_with_spin_orbit_eV": 1.37, "magnetic_order": "none"}, "run_times": {"this_property": ["HSE06 single point with band energies (14 atoms, 3×3×3 k-mesh, bands at 8 k-points): 1.7 min on 16 vCPUs (Intel Xeon).", "HSE06 single point (14 atoms, 16 k-points): 16 s on 16 vCPUs (AMD EPYC).", "HSE06+SOC single point (14 atoms, 16 k-points): 4.3 min on 16 vCPUs (Intel Xeon).", "Together these used 1.7 vCPU-hours."]}}